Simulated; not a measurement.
{"step": "IrH(PF3)4* → Ir(PF3)4* + H*", "covered_by": "P*, 8 in the cell, or 5.0 a nm²", "face": "Ir(111)", "about": "Part of a network of reactions for the thermal atomic layer deposition of Ir on itself. The slab was cut from the crystal at rev-vdW-DF2's lattice (a = 3.859 Å), and is 11.1 Å thick, with its lowest 67% of atoms held. In rev-vdW-DF2's tests of this slab with Cl, CO and an adatom, a finer k-mesh than the energies' moved an energy of adsorption by up to 0.02 eV (1.0%), a wider cell (where the site was the same) by 0.05 eV (2.3%), and more held layers by 0.06 eV (2.9%), where the percentages are of those energies' mean size.", "method": "Plane-wave PAW DFT in our DFT code. rev-vdW-DF2 made the structures and vibrations, from starts that learned potentials proposed, and r²SCAN+rVV10, optB88-vdW and RPBE are single points on those structures. optB88-vdW is close kin to rev-vdW-DF2, so their agreement shows little. RPBE has no dispersion, so it binds large fragments too weakly, to the slab and to each other. A star marks what is adsorbed. Energies are electronic, with no zero-point energy unless they say so. PET-MAD ran with D3 dispersion. The slab is Ir150, with its lowest 100 atoms held, in a cell of 1.61 nm² by 32.5 Å, with a dipole correction. Its k-mesh is 2×2 shifted for structures and 3×3 shifted for energies, which are extrapolated from a Gaussian smearing of 0.2 eV. Each energy had a search for lower electronic states. rev-vdW-DF2's also tested for a magnet, and the other methods have spin only where it found one. In a bond or a structure the slab's atoms are marked (s) and the layer's (l), and z is from the slab's highest atom under the layer alone. Atoms count as bonded within 1.22 times the sum of their covalent radii plus 0.1 Å, and hollows of different stacking aren't told apart. Wavenumbers are with the slab held still, so by the reduced mass the stretch of a bond to one of its atoms is too low, by up to about half where that atom is much the lighter. The layer is held still too, so the stretch of a heavy atom's bond to one of its light atoms can be several times too low. The layer serves as the surface. Its atoms stay near their places in the lowest arrangement found in which all touch the slab, and none of the slab's moves by over about 1.8 Å. Each energy is taken against that layer alone. Whatever the equation names is added to the whole layer. Whether such a layer would form, or last at a process's temperature, isn't tested here. Each reactant and product is at its lowest found, in a cell of its own with the whole layer. But IrH(PF3)4* was sought by landing the free molecule, so a lower form may lie behind a barrier. A path may pass through such a form, and the values still count from the given one.", "the_layer_alone_in_rev-vdW-DF2": {"copies_by_their_bonds": {"P to 3 Ir": 8}}, "search": "The learned potential PET-MAD began 18 scans and 40 guesses with the bonds half made, and refined the lowest. DFT tried 3 of its lowest paths, and a lower one may exist. Moves between sites are taken to be faster than the step.", "known_errors": ["Against 15 barriers of small molecules on Ru, Rh, Ir and NiAl, derived from measurements (three are those of functionals that match molecular beams, one of them RPBE), the mean absolute error was 0.41 eV (46% of the mean size) in rev-vdW-DF2, 0.50 (55%) in r²SCAN+rVV10, 0.35 (39%) in optB88-vdW and 0.16 (18%) in RPBE. On average rev-vdW-DF2 put the 7 from the gas 0.56 eV (77%) too low, the 5 splittings on the surface 0.29 eV (31%) too low and the 3 recombinations 0.28 eV (22%) too high. In rev-vdW-DF2, 29 differences between them of over 0.2 eV (0.87 on average) were 58% off, and 86% had the right sign. So rev-vdW-DF2 missed our pass mark (0.2 eV and 25%, with differences under 50% off and 85% right in sign). RPBE met it. Trends between faces are barely tested. No measured case had a halogen, a precursor or a large ligand, or was on Mo or a silicide.", "In all 26 whole reactions that were checked against tabulated enthalpies (of metal halides, carbonyls and RuO₄), all four methods put the way from the gaseous precursor to the film too far uphill, by a mean 1.6 to 1.9 eV a molecule (47% to 57% of the mean size). Their spread doesn't show this error, and how it's shared among the steps is unknown.", "That check is of clean faces. Among spectators only two values were checked, water's binding among O on Ru and CO's barrier to burning among O on Rh (with 0.44 of a layer, against the measured 0.5), and the mean absolute error was 0.18 eV (20% of the mean size) in rev-vdW-DF2, 0.33 (37%) in r²SCAN+rVV10, 0.18 (21%) in optB88-vdW and 0.27 (30%) in RPBE. These are too few for a pass.", "A lower arrangement may exist. A fragment that is no step's reactant has seldom had such a start.", "Of 161 random states and tops on covered faces, a search twice as long from another seed found one lower by over 0.1 eV for 29 (18%), by 1.12 eV at most, and only a higher one for 25. It found one for 1 of the 2 that had none.", "In 14 random cases with no spin in the narrower cells, VASP's r²SCAN+rVV10 gave the saddles' heights over their two ends within 0.008 eV of this program's on average (1.0% of their mean size), and 0.04 eV at worst."], "outcome": "The top is a saddle that was converged on DFT's forces, with a negative curvature along its mode. DFT relaxations from its two sides gave the structures before and after it. Those could stop at 0.05 eV/Å, so either may be a shelf and no true minimum.", "top_above_the_reactants_eV": {"covered": {"rev-vdW-DF2": 1.39, "r²SCAN+rVV10": 1.46, "optB88-vdW": 1.41, "RPBE": 1.63, "range": "0.24 eV, 16% of their mean size (0.07 eV without RPBE)"}}, "top_above_the_free_molecule_eV": {"covered": {"rev-vdW-DF2": 0.83, "r²SCAN+rVV10": 0.67, "optB88-vdW": 0.6, "RPBE": 1.99, "range": "1.39 eV, 136% of their mean size (0.23 eV without RPBE)", "signs": "agree"}}, "top_above_the_products_eV": {"covered": {"rev-vdW-DF2": 1.81, "r²SCAN+rVV10": 2.18, "optB88-vdW": 1.77, "RPBE": 1.27, "range": "0.91 eV, 52% of their mean size (0.41 eV without RPBE)"}}, "reaction_energy_eV": {"covered": {"rev-vdW-DF2": -0.42, "r²SCAN+rVV10": -0.72, "optB88-vdW": -0.37, "RPBE": 0.35, "range": "1.07 eV, 230% of their mean size (0.35 eV without RPBE)", "signs": "differ, but only by RPBE's"}, "clean": {"rev-vdW-DF2": -1.1, "r²SCAN+rVV10": -1.9, "optB88-vdW": -0.82, "RPBE": 0.64}}, "rates": {"about": "By transition-state theory, at kT/h over the highest in free energy of the top and the two sides, with no tunnelling, diffusion or count of equivalent paths. Where two fragments meet, a constant is per site, and is to be multiplied by both coverages. The adsorbate's atoms vibrate harmonically on a rigid slab, with imaginary modes and those under 50 cm⁻¹ raised to that, which understates the entropy of what is loosely bound. They leave out the layer's own vibrations and the entropy of its arrangements.", "°C": [200, 300, 400], "forward": {"rev-vdW-DF2_zero_point_change_to_the_top_eV": -0.09, "rev-vdW-DF2_prefactor_over_the_top_at_300_°C_per_s": "2.9e+13", "log10_rate_constant_per_s": {"rev-vdW-DF2": [-0.5, 2.0, 3.8], "r²SCAN+rVV10": [-1.2, 1.5, 3.3], "optB88-vdW": [-0.6, 1.9, 3.7], "RPBE": [-3.0, 0.0, 2.1], "range": [2.5, 2.0, 1.7], "range_without_RPBE": [0.7, 0.5, 0.5]}}, "backward": {"rev-vdW-DF2_zero_point_change_to_the_top_eV": -0.08, "rev-vdW-DF2_prefactor_over_the_top_at_300_°C_per_s": "9.8e+13", "log10_rate_constant_per_s": {"rev-vdW-DF2": [-4.5, -1.2, 1.1], "r²SCAN+rVV10": [-8.5, -4.5, -1.7], "optB88-vdW": [-4.1, -0.9, 1.4], "RPBE": [1.2, 3.5, 5.1], "range": [9.7, 8.0, 6.8], "range_without_RPBE": [4.4, 3.6, 3.1]}}, "from_the_gas": {"about": "Of an ideal gas that is trapped at every collision, and then either leaves or takes this step, on 15 sites a nm².", "collisions_per_site_and_s_at_10_Pa": [3500.0, 3100.0, 2900.0], "log10_chance_per_collision": {"rev-vdW-DF2": [-13.4, -11.7, -10.5], "r²SCAN+rVV10": [-11.7, -10.4, -9.4], "optB88-vdW": [-11.0, -9.8, -8.8], "RPBE": [-25.8, -22.0, -19.3], "range": [14.8, 12.2, 10.5], "range_without_RPBE": [2.4, 1.9, 1.7]}}}, "in_rev-vdW-DF2": {"apart": {"IrH(PF3)4*": "no bond to the slab", "Ir(PF3)4*": "Ir to 1 P", "H*": "H to 1 Ir"}, "along_the_path": {"before": {"eV_against_the_top_on_the_structures_mesh": -1.33, "parting_Ir1–H18_Å": 1.64, "bonded": "no bond to the slab"}, "top": {"eV_against_the_top_on_the_structures_mesh": 0.0, "parting_Ir1–H18_Å": 2.5, "bonded": "H to 1 P"}, "after": {"eV_against_the_top_on_the_structures_mesh": -1.48, "parting_Ir1–H18_Å": 3.67, "bonded": "Ir to 1 P; H to 1 Ir"}}, "at_the_top": {"bonds_to_the_slab_Å": {"H18–P(l)": [1.46]}, "own_bonds_Å": {"Ir1–P3": 2.2, "F2–P3": 1.57, "P3–F4": 1.57, "P3–F5": 1.57, "Ir1–P7": 2.23, "F6–P7": 1.58, "P7–F8": 1.58, "P7–F9": 1.58, "Ir1–P11": 2.23, "F10–P11": 1.58, "P11–F12": 1.59, "P11–F13": 1.58, "Ir1–P15": 2.23, "F14–P15": 1.58, "P15–F16": 1.58, "P15–F17": 1.58}, "bader_charge_e": -0.48, "bader_charges_e": {"Ir1": -0.33, "F2": -0.79, "P3": 2.52, "F4": -0.79, "F5": -0.79, "F6": -0.8, "P7": 2.39, "F8": -0.81, "F9": -0.81, "F10": -0.8, "P11": 2.38, "F12": -0.8, "F13": -0.79, "F14": -0.81, "P15": 2.39, "F16": -0.79, "F17": -0.81}, "work_function_eV": {"the_layer_alone": 5.35, "with_it": 5.46}, "wavenumbers_cm-1": "732i 7 16 21 25 27 27 29 33 34 45 47 57 60 64 66 168 176 177 188 192 213 214 216 218 246 249 254 336 340 343 349 351 357 358 361 450 480 480 483 505 778 781 795 800 806 809 810 815 822 852 855 864 1904", "structure_Å": "Ir1 0.00 0.00 4.72; F2 -0.87 0.53 7.83; P3 -0.01 -0.39 6.89; F4 -0.53 -1.79 7.40; F5 1.34 -0.34 7.68; F6 2.00 -2.51 5.32; P7 1.42 -1.61 4.15; F8 0.97 -2.80 3.20; F9 2.80 -1.29 3.45; F10 1.99 2.55 3.93; P11 0.77 2.09 4.82; F12 -0.18 3.32 4.48; F13 1.30 2.63 6.21; F14 -3.06 0.64 3.58; P15 -2.17 -0.38 4.39; F16 -3.10 -0.51 5.66; F17 -2.66 -1.70 3.66; H18 -0.12 1.27 2.57; P(l) 0.00 0.30 1.48"}}, "notes": ["On the clean face's lowest proposed path DFT found no saddle, as it only falls towards the products, so there is no top to compare.", "IrH(PF3)4* is taken as it lands from the gas, with no full bond from its Ir to the slab. A form with one may be much lower, and may be the one in which it lands on another face.", "Some of the clean face's values are from a cell of another width.", "In RPBE the reactant lies above the free molecule at this structure, so barriers and rates from that state mean little there."], "doubts": ["Some of these results are doubtful; see the notes after them."], "notes_on_the_results": {"doubts": ["In rev-vdW-DF2 2 of 4 starts of IrH(PF3)4* on the clean face didn't stay as they were. The lowest of those became Ir(PF3)3* + PF3* + H*, 3.30 eV below the given state, which may be short-lived.", "In rev-vdW-DF2 1 of 3 starts of Ir(PF3)4* on the clean face didn't stay as they were. The lowest of those became Ir(PF2)(PF3)2* + PF3* + F*, 1.99 eV below the given state, which may be short-lived."]}, "run_times": ["a search for a fragment's layers with the learned potential PET-MAD (179 atoms): 5,895 s on 16 vCPUs (AMD EPYC).", "anneals by molecular dynamics, and relaxations with a learned potential, and not DFT (158 atoms): 107 s on one shared H100.", "relaxations with a learned potential, and not DFT (158 atoms): 1 s on one shared H100.", "rev-vdW-DF2 relaxation of a slab in our DFT code, 4 runs (158 atoms): 166 to 572 s each on 16 vCPUs (AMD EPYC, Intel Xeon).", "a run of our DFT code that needed more memory, 3 runs (158 to 176 atoms): 308 to 1,026 s each on 16 vCPUs (Intel Xeon).", "rev-vdW-DF2 single point on a slab in our DFT code, with a search for lower electronic states, 3 runs (158 to 176 atoms): 753 to 4,593 s each on 32 vCPUs (AMD EPYC, Intel Xeon).", "a search for a fragment's poses with the learned potential PET-MAD (176 atoms): 2,941 s on 16 vCPUs (Intel Xeon).", "a search for a step's saddles with the learned potential PET-MAD (176 atoms): 6,004 s on 16 vCPUs (Intel Xeon).", "rev-vdW-DF2 search for a saddle and its ends in our DFT code, with the learned potential PET-MAD choosing the steps (176 atoms): 7,928 s on 16 vCPUs (AMD EPYC).", "r²SCAN+rVV10 single point on a slab in our DFT code, with a search for lower electronic states, 2 runs (158 to 176 atoms): 860 to 1,438 s each on 16 vCPUs (AMD EPYC, Intel Xeon).", "optB88-vdW single point on a slab in our DFT code, with a search for lower electronic states, 2 runs (158 to 176 atoms): 221 to 430 s each on 16 vCPUs (AMD EPYC, Intel Xeon).", "RPBE single point on a slab in our DFT code, with a search for lower electronic states, 2 runs (158 to 176 atoms): 374 to 382 s each on 16 vCPUs (AMD EPYC, Intel Xeon).", "rev-vdW-DF2 single point on a slab in our DFT code, with a search for lower electronic states (158 atoms): 123 s on 16 vCPUs (AMD EPYC).", "rev-vdW-DF2 force constants of an adsorbate by finite differences in our DFT code, 3 runs (176 atoms): 2,402 to 6,238 s each on 16 vCPUs (AMD EPYC, Intel Xeon)."]}